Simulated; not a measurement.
{"formula": "Sc2RhAu", "space_group": "P4/mmm", "property": "plasma frequency and Fermi velocity", "method": {"name": "r²SCAN", "program": "The DFT code and BoltzTraP2 26.3.1", "known_error": "In our tests on 28 metals, its plasma frequencies missed the measured ones by 13% in the median and were mostly too high, most of all in the magnets Fe and FeSn, at 1.7 and 2.6 times the measured."}, "notes": ["BoltzTraP2 interpolated the bands from 270 irreducible k-points. The sums over the Fermi surface are at 300 K, without spin–orbit coupling. The plasma frequency is Drude's, unscreened. All electrons are taken to have one mean free path λ, which isn't calculated. Correlations that make electrons heavier are left out."], "values": {"plasma_frequency_eV": 6.12, "rms_fermi_velocity_1e5_m_per_s": 6.72, "resistivity_times_mean_free_path_1e-16_ohm_m2": 9.22, "lowest_plasma_frequency_eV": 5.04, "highest_plasma_frequency_eV": 6.59, "resistivity_times_mean_free_path_along_best_axis_1e-16_ohm_m2": 8.17, "resistivity_times_mean_free_path_along_worst_axis_1e-16_ohm_m2": 12.4}, "structure": {"cell": {"a": 4.697, "c": 3.263}, "sites": [["Sc", "2e", 0, 0.5, 0.5], ["Rh", "1a", 0, 0, 0], ["Au", "1c", 0.5, 0.5, 0]], "relaxed_in": "r²SCAN", "starting_structure": "a calculated one from the Alexandria database"}, "ground_state": {"method": "r²SCAN", "program": "dft", "energy_above_hull_meV_per_atom": 63, "magnetic_order": "none"}, "notes_on_the_results": {"notes": ["The plasma frequency is 6.59 eV in the ab plane and 5.04 along c, with a root mean square of 6.12. On their own k-mesh, these sums have 0.57 states per eV and atom at the Fermi level.", "The resistivity times λ is 8.17 × 10⁻¹⁶ Ω m² in the ab plane and 12.4 along c, with a harmonic mean of 9.22."]}, "run_times": {"this_property": ["r²SCAN single point with band energies, 3 runs (4 atoms, 588 k-points): from 7 s (bands at 110 k-points) to 12 s (bands at 320 k-points) on 4 vCPUs (Intel Xeon), summing to 28 s.", "BoltzTraP2, band interpolation and Boltzmann transport, 2 runs (4 atoms, 5 bands): 13 s (110 irreducible k-points) and 13 s (270 irreducible k-points) on 4 vCPUs (AMD EPYC).", "Together these used 3.6 vCPU-minutes."]}}